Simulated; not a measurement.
{"material": "amorphous Al₅₈Y₃₀Hf₁₂ oxynitride with 24% N", "family": "amorphous high-κ oxides", "design": {"base": "Al", "second": "Hf", "second_percent": 12, "third": "Y", "third_percent": 30, "fourth": null, "fourth_percent": 0, "nitrogen": 24}, "nominal_atomic_percent": {"Al": 24.24, "Hf": 5.01, "N": 13.97, "O": 44.24, "Y": 12.54}, "method": "One cell of this glass, which learned potentials quenched from the melt and DFT then relaxed. One cell's values scatter about the glass's. Springs kept the hot anions from pairing. So fast a quench leaves more disorder than a real glass has, and the composition may really crystallise or unmix. VASP then calculated the cells in r²SCAN+rVV10 at one k-point, without spin. A cell counts as relaxed if no force is over 0.15 eV/Å. A learned potential proposes how the ions follow a strain or a field, and directions in which it slides are pinned. That can leave one cell's modulus a fifth too high. The moduli are Voigt's averages, an upper bound. Neighbours are counted within 1.32 times the cation's usual distance to its three nearest anions, and their means are over the cations. The mean bond length averages each kind of bond's median. The formation energy is from the elements' crystals and molecules, whose runs had their own cutoff and k-meshes, with no correction. The electrons' responses are plain r²SCAN's. The spectrum is of independent electrons on a finer mesh, with the empty bands raised by HSE06's shift. Tauc's line is fitted where α is 30,000 to 200,000 per cm, and no gap is given where it ends well below the cells' lowest transitions. The index is at 633 nm, from ε∞ in a finite field, with that spectrum's dispersion.", "check_against_measurements": {"summary": "Against measurements on dense films and bulk glasses of oxides and oxynitrides, this method's mean error, and its root-mean-square error in a change, were: density 1% low and 5% (45 cases); Young's modulus 18% low and 21% (29 cases); index 1% high and 3% (34 cases); dielectric constant κ 3% low and 37% (76 cases); Tauc gap 13% low and 23% (31 cases, and 1 with no value). Over amorphous materials of all sorts, they were 1% high and 2% for 50 bond lengths, and 1% high and 13% for 53 coordination numbers. No formation energy or thermal conductivity was compared.", "properties": {"density": {"bar": "met", "least_change_taken_as_resolved": "12%"}, "Young's modulus": {"bar": "missed, with an error in a change of 21% (23% among films), against a bar of 11% and 64% for predicting no change", "least_change_taken_as_resolved": "26%"}, "refractive index": {"bar": "missed, with an error in a change of 4.1% among films, against a bar of 3.5% and 19% for predicting no change", "least_change_taken_as_resolved": "7%"}, "dielectric constant κ": {"bar": "missed, with an error in a change of 37% (45% among films), against a bar of 15% and 90% for predicting no change", "least_change_taken_as_resolved": "57%"}, "Tauc gap": {"bar": "missed, with an error in a change of 23%, against a bar of 9% and 39% for predicting no change", "least_change_taken_as_resolved": "26%"}, "mean bond length": {"bar": "missed, with an error in a change of 2.7% among films, against a bar of 2% and 22% for predicting no change", "least_change_taken_as_resolved": "4%"}, "mean coordination number": {"bar": "missed, with an error in a change of 13% (15% among films), against a bar of 10% and 69% for predicting no change", "least_change_taken_as_resolved": "17%"}}}, "atoms_in_the_cell": {"Al": 23, "Hf": 5, "N": 14, "O": 43, "Y": 13}, "density_g_per_cm3": 4.79, "youngs_modulus_gpa": 140.386, "mean_coordination": 4.976, "mean_bond_length_angstrom": 2.061, "formation_energy_ev_per_atom": -2.96, "bulk_modulus_gpa": 114.031, "shear_modulus_gpa": 54.211, "failures": [], "structure_from_the_learned_potential": {"cubic_cell_side_angstrom": 10.742, "positions_angstrom": {"Al": [[10.13, 1.085, 4.636], [0.788, 7.023, 7.45], [7.229, 5.859, 6.99], [7.407, 10.372, 0.283], [1.454, 6.186, 2.559], [5.948, 0.833, 8.634], [0.893, 5.861, 0.033], [0.965, 8.607, 10.169], [0.261, 9.67, 6.32], [8.581, 3.656, 5.355], [9.252, 4.734, 1.615], [8.782, 1.746, 2.019], [8.762, 1.361, 7.462], [0.83, 0.493, 8.238], [6.768, 3.952, 2.973], [3.805, 4.311, 4.113], [9.626, 7.618, 1.641], [5.343, 3.815, 8.522], [7.962, 9.786, 3.352], [2.31, 3.192, 9.757], [6.215, 8.323, 5.346], [10.56, 10.557, 0.621], [7.098, 7.098, 2.362]], "Hf": [[1.3, 9.312, 3.021], [2.716, 1.096, 5.361], [4.705, 9.73, 3.271], [3.002, 7.4, 4.712], [7.593, 2.992, 10.375]], "N": [[7.289, 2.698, 1.703], [1.809, 10.575, 6.855], [6.044, 4.179, 10.161], [3.149, 8.264, 2.771], [8.708, 8.132, 3.154], [1.015, 7.417, 3.984], [0.944, 2.021, 4.458], [10.595, 5.986, 1.574], [0.197, 8.819, 1.133], [10.232, 8.102, 6.779], [3.213, 2.625, 0.6], [0.975, 5.23, 7.248], [2.204, 4.669, 3.244], [8.893, 1.902, 5.747]], "O": [[8.811, 4.602, 10.61], [0.583, 7.052, 9.417], [5.96, 2.384, 7.824], [6.864, 10.18, 1.956], [7.009, 9.937, 4.869], [5.983, 8.002, 3.499], [0.962, 4.284, 10.081], [10.01, 0.091, 7.469], [8.117, 7.242, 0.821], [4.439, 0.098, 9.045], [8.987, 0.575, 0.609], [9.962, 3.073, 1.957], [2.457, 7.639, 6.872], [7.331, 0.293, 7.633], [7.423, 6.989, 5.656], [3.912, 5.725, 5.237], [5.614, 6.602, 1.302], [6.566, 1.079, 10.324], [4.999, 4.022, 2.78], [0.429, 10.265, 9.711], [7.798, 5.339, 2.608], [1.637, 1.756, 9.07], [1.117, 0.535, 1.533], [0.036, 10.098, 4.624], [4.425, 6.633, 9.625], [8.103, 6.582, 8.367], [3.58, 3.966, 8.806], [6.975, 3.457, 4.62], [2.392, 6.302, 0.883], [4.471, 0.548, 6.281], [9.809, 4.7, 4.606], [2.767, 10.568, 3.821], [8.366, 4.545, 6.844], [8.991, 0.59, 3.294], [5.673, 5.215, 7.485], [3.378, 3.049, 5.273], [8.944, 2.524, 8.789], [5.172, 0.987, 3.608], [7.379, 9.137, 9.835], [2.639, 8.956, 9.908], [4.374, 8.793, 5.202], [4.283, 10.303, 1.288], [5.98, 8.506, 7.159]], "Y": [[8.074, 8.835, 7.816], [9.572, 6.948, 4.841], [6.76, 6.477, 10.066], [9.834, 4.627, 8.504], [6.35, 1.341, 5.51], [3.953, 8.004, 0.623], [3.539, 5.841, 7.652], [3.888, 9.484, 7.419], [4.236, 4.832, 0.698], [1.093, 4.131, 5.259], [5.227, 1.667, 1.596], [1.39, 2.662, 2.285], [2.849, 0.397, 10.546]]}}, "structure_relaxed_by_dft": {"cubic_cell_side_angstrom": 10.719, "positions_angstrom": {"Al": [[10.123, 1.079, 4.627], [0.778, 7.01, 7.433], [7.216, 5.848, 6.972], [7.372, 10.327, 0.299], [1.45, 6.178, 2.544], [5.945, 0.817, 8.625], [0.879, 5.857, 0.03], [0.97, 8.59, 10.134], [0.249, 9.644, 6.308], [8.579, 3.643, 5.331], [9.231, 4.715, 1.614], [8.771, 1.728, 2.011], [8.741, 1.351, 7.454], [0.81, 0.499, 8.216], [6.761, 3.941, 2.968], [3.82, 4.304, 4.109], [9.616, 7.601, 1.647], [5.31, 3.798, 8.513], [7.948, 9.762, 3.367], [2.288, 3.203, 9.72], [6.188, 8.3, 5.339], [10.541, 10.522, 0.628], [7.094, 7.093, 2.372]], "Hf": [[1.305, 9.322, 3.002], [2.714, 1.093, 5.352], [4.705, 9.714, 3.254], [2.998, 7.377, 4.695], [7.565, 2.982, 10.351]], "N": [[7.283, 2.691, 1.705], [1.8, 10.549, 6.842], [5.989, 4.141, 10.169], [3.156, 8.266, 2.755], [8.702, 8.114, 3.163], [1.018, 7.4, 3.963], [0.962, 2.018, 4.434], [10.569, 5.968, 1.574], [0.213, 8.786, 1.121], [10.196, 8.083, 6.771], [3.192, 2.624, 0.584], [0.919, 5.223, 7.204], [2.236, 4.671, 3.215], [8.92, 1.91, 5.753]], "O": [[8.752, 4.618, 10.593], [0.582, 7.038, 9.386], [5.958, 2.376, 7.826], [6.833, 10.145, 1.977], [6.996, 9.911, 4.882], [5.974, 7.981, 3.505], [0.943, 4.279, 10.064], [9.971, 0.065, 7.465], [8.103, 7.259, 0.831], [4.435, 0.09, 9.028], [8.957, 0.534, 0.624], [9.949, 3.05, 1.914], [2.441, 7.622, 6.842], [7.309, 0.282, 7.611], [7.406, 6.981, 5.644], [3.924, 5.711, 5.231], [5.605, 6.602, 1.318], [6.552, 1.064, 10.316], [4.998, 4.008, 2.77], [0.449, 10.258, 9.7], [7.779, 5.332, 2.6], [1.613, 1.778, 9.021], [1.111, 0.514, 1.566], [0.049, 10.076, 4.613], [4.43, 6.618, 9.615], [8.092, 6.558, 8.354], [3.549, 3.966, 8.754], [6.969, 3.444, 4.612], [2.377, 6.313, 0.868], [4.464, 0.536, 6.28], [9.8, 4.654, 4.531], [2.774, 10.548, 3.817], [8.371, 4.557, 6.798], [8.963, 0.589, 3.303], [5.676, 5.194, 7.484], [3.399, 3.032, 5.251], [8.917, 2.511, 8.782], [5.149, 1.001, 3.603], [7.31, 9.106, 9.81], [2.643, 8.932, 9.855], [4.36, 8.777, 5.185], [4.268, 10.306, 1.272], [5.933, 8.443, 7.152]], "Y": [[8.047, 8.806, 7.789], [9.568, 6.905, 4.839], [6.759, 6.452, 10.066], [9.793, 4.637, 8.49], [6.321, 1.348, 5.505], [3.968, 8.014, 0.608], [3.574, 5.875, 7.666], [3.871, 9.456, 7.409], [4.207, 4.845, 0.733], [1.102, 4.127, 5.236], [5.202, 1.688, 1.585], [1.395, 2.667, 2.261], [2.841, 0.404, 10.492]]}}, "run_times": ["melt and quench on the learned potential PET-MAD-S 1.6 (with VASP's single points, to correct its pressure), 6 runs (98 to 103 atoms): 7,004 to 12,800 s each on 4 vCPUs (AMD EPYC).", "r²SCAN+rVV10 relaxation in VASP, 6 runs (98 to 103 atoms): 377 to 837 s each on 16 vCPUs (AMD EPYC, Intel Xeon).", "r²SCAN response to a field in VASP, 4 runs (98 to 103 atoms): 1,336 to 2,513 s each on 16 vCPUs (AMD EPYC).", "r²SCAN+rVV10 force constants in VASP, 4 runs (98 to 103 atoms): 565 to 815 s each on 16 vCPUs (AMD EPYC).", "r²SCAN+rVV10 elastic constants in VASP, 6 runs (98 to 103 atoms): 701 to 1,099 s each on 16 vCPUs (AMD EPYC, Intel Xeon).", "HSE06 levels in VASP, 4 runs (98 to 103 atoms): 195 to 251 s each on 16 vCPUs (AMD EPYC).", "r²SCAN optical spectrum in VASP, 4 runs (98 to 103 atoms): 604 to 1,033 s each on 16 vCPUs (AMD EPYC, Intel Xeon)."]}